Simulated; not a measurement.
{"series": "Wet etching by H₂O₂, as an oxidant, with 3 further water molecules: Si–H, with H or F on the centre", "what_changes": "the number of F groups on the centre", "about": "These values are gathered from the members' own records, and the series may have further members that aren't given here. A pair of members is compared in the methods that have both. The methods disagree on it if two put it in opposite orders, each by more than any stated margin, and it's otherwise too close to tell if one is within that margin. Signs are counted likewise. A percentage is null where the mean size is within the margin. Agreement between methods doesn't show that they're right.", "quantities": [{"quantity": "the free-energy barrier at 25 °C, in kJ/mol, as the largest rise from the separate reactants, their complex or an intermediate", "methods_and_checks": ["Each cluster is a free molecule, whose name gives the bond that breaks after a dash, or as atoms 1 and 2 of its SMILES, and one step's rate isn't a film's etch rate. The functionals' values are def2-TZVPD single points by PySCF 2.15.1, in SMD water unless another continuum is named, on B3LYP-D4's structures, which a learned potential proposed, and with B3LYP-D4's vibrations. Any CCSD(T) is Psi4 1.11's DLPNO, with MP2's correction to the basis limit and ωB97M-V's solvation. The separate reactants are the cluster alone, and the etchant with its waters, each at 1 mol/L but for water, which is pure. Every method's barrier is along the path whose top is the lowest found by ωB97M-V, though it may start from a minimum beside that path, and every method's highest free energy is on that same path, which needn't be the lowest by the other methods. These calculations missed their check against measurements. ωB97M-V's barriers are 13 kJ/mol (17%) off on average for molecules in water, and order 49 of 53 clearly different pairs rightly, but its differences are about as far off as the measured ones are large. Against films' etch rates it's 27 kJ/mol (30%) off for Si, Ge and their compounds, and 44 (54%) too low for metals' oxides. It orders only 24 of 35 clear pairs of films rightly, and wrongly makes nitride faster than silica in dilute HF, and Ge slower than Si in H₂O₂.", "In our oxidations by peroxides, ωB97M-V is on average 14 kJ/mol (about 12% of the barrier) above CCSD(T) at 100 highest saddles whose O–O is over 1.7 Å, by up to 49, but on average level with it at 292 shorter ones. So a barrier with a long O–O is probably too high, and its choice between two mechanisms with unlike O–O lengths is unreliable.", "The products' complex is the lowest oxidised form that was found, which may lie further steps beyond the last saddle."], "members": [{"member": "SiH₃–H", "note": "Oxidation in one step.", "ωB97M-V": 141.4, "PBE0-D3(BJ)": 127.7, "r²SCAN-D4": 99.3, "LC-ωPBE-D3(BJ)": 159.8, "CCSD(T)": 144.5, "ωB97M-V in C-PCM": 143.1}, {"member": "SiH₂F–H", "note": "Oxidation in several steps.", "ωB97M-V": 101.3, "PBE0-D3(BJ)": 86.4, "r²SCAN-D4": 57.0, "LC-ωPBE-D3(BJ)": 119.6, "CCSD(T)": 106.2, "ωB97M-V in C-PCM": 101.4}, {"member": "SiHF₂–H", "note": "Oxidation in several steps.", "ωB97M-V": 84.7, "PBE0-D3(BJ)": 68.7, "r²SCAN-D4": 35.6, "LC-ωPBE-D3(BJ)": 99.2, "CCSD(T)": 88.2, "ωB97M-V in C-PCM": 88.1}, {"member": "SiF₃–H", "note": "Oxidation in several steps.", "ωB97M-V": 77.4, "PBE0-D3(BJ)": 59.1, "r²SCAN-D4": 23.3, "LC-ωPBE-D3(BJ)": 93.4, "CCSD(T)": 79.4, "ωB97M-V in C-PCM": 80.0}], "agreement": {"margin": 4.0, "all methods": {"on_each_member's_sign": {"agree": 4, "disagree": 0}, "on_each_pair's_order": {"agree": 6, "disagree": 0}}, "PBE0-D3(BJ) against ωB97M-V": {"on_each_member's_sign": {"agree": 4, "disagree": 0}, "on_each_pair's_order": {"agree": 6, "disagree": 0}, "mean_difference": -15.7, "mean_absolute_difference_as_percent_of_the_mean_size": 15.5, "mean_absolute_difference_in_changes_between_members_as_percent_of_their_mean_size": 7.1}, "r²SCAN-D4 against ωB97M-V": {"on_each_member's_sign": {"agree": 4, "disagree": 0}, "on_each_pair's_order": {"agree": 6, "disagree": 0}, "mean_difference": -47.4, "mean_absolute_difference_as_percent_of_the_mean_size": 46.8, "mean_absolute_difference_in_changes_between_members_as_percent_of_their_mean_size": 19.6}, "LC-ωPBE-D3(BJ) against ωB97M-V": {"on_each_member's_sign": {"agree": 4, "disagree": 0}, "on_each_pair's_order": {"agree": 6, "disagree": 0}, "mean_difference": 16.8, "mean_absolute_difference_as_percent_of_the_mean_size": 16.6, "mean_absolute_difference_in_changes_between_members_as_percent_of_their_mean_size": 6.7}, "CCSD(T) against ωB97M-V": {"on_each_member's_sign": {"agree": 4, "disagree": 0}, "on_each_pair's_order": {"agree": 6, "disagree": 0}, "mean_difference": 3.38, "mean_absolute_difference_as_percent_of_the_mean_size": 3.3, "mean_absolute_difference_in_changes_between_members_as_percent_of_their_mean_size": 4.4}, "ωB97M-V in C-PCM against ωB97M-V": {"on_each_member's_sign": {"agree": 4, "disagree": 0}, "on_each_pair's_order": {"agree": 6, "disagree": 0}, "mean_difference": 1.95, "mean_absolute_difference_as_percent_of_the_mean_size": 1.9, "mean_absolute_difference_in_changes_between_members_as_percent_of_their_mean_size": 5.2}}}, {"quantity": "the path's highest free energy above the separate reactants at 25 °C, in kJ/mol", "methods_and_checks": ["Each cluster is a free molecule, whose name gives the bond that breaks after a dash, or as atoms 1 and 2 of its SMILES, and one step's rate isn't a film's etch rate. The functionals' values are def2-TZVPD single points by PySCF 2.15.1, in SMD water unless another continuum is named, on B3LYP-D4's structures, which a learned potential proposed, and with B3LYP-D4's vibrations. Any CCSD(T) is Psi4 1.11's DLPNO, with MP2's correction to the basis limit and ωB97M-V's solvation. The separate reactants are the cluster alone, and the etchant with its waters, each at 1 mol/L but for water, which is pure. Every method's barrier is along the path whose top is the lowest found by ωB97M-V, though it may start from a minimum beside that path, and every method's highest free energy is on that same path, which needn't be the lowest by the other methods. These calculations missed their check against measurements. ωB97M-V's barriers are 13 kJ/mol (17%) off on average for molecules in water, and order 49 of 53 clearly different pairs rightly, but its differences are about as far off as the measured ones are large. Against films' etch rates it's 27 kJ/mol (30%) off for Si, Ge and their compounds, and 44 (54%) too low for metals' oxides. It orders only 24 of 35 clear pairs of films rightly, and wrongly makes nitride faster than silica in dilute HF, and Ge slower than Si in H₂O₂.", "In our oxidations by peroxides, ωB97M-V is on average 14 kJ/mol (about 12% of the barrier) above CCSD(T) at 100 highest saddles whose O–O is over 1.7 Å, by up to 49, but on average level with it at 292 shorter ones. So a barrier with a long O–O is probably too high, and its choice between two mechanisms with unlike O–O lengths is unreliable.", "The products' complex is the lowest oxidised form that was found, which may lie further steps beyond the last saddle."], "members": [{"member": "SiH₃–H", "ωB97M-V": 141.4, "PBE0-D3(BJ)": 127.7, "r²SCAN-D4": 99.3, "LC-ωPBE-D3(BJ)": 159.8, "CCSD(T)": 144.5, "ωB97M-V in C-PCM": 143.1}, {"member": "SiH₂F–H", "ωB97M-V": 101.3, "PBE0-D3(BJ)": 86.4, "r²SCAN-D4": 57.0, "LC-ωPBE-D3(BJ)": 119.6, "CCSD(T)": 106.2, "ωB97M-V in C-PCM": 101.4}, {"member": "SiHF₂–H", "ωB97M-V": 84.7, "PBE0-D3(BJ)": 68.7, "r²SCAN-D4": 35.6, "LC-ωPBE-D3(BJ)": 99.2, "CCSD(T)": 88.2, "ωB97M-V in C-PCM": 88.1}, {"member": "SiF₃–H", "ωB97M-V": 77.4, "PBE0-D3(BJ)": 59.1, "r²SCAN-D4": 23.3, "LC-ωPBE-D3(BJ)": 93.4, "CCSD(T)": 79.4, "ωB97M-V in C-PCM": 80.0}], "agreement": {"margin": 4.0, "all methods": {"on_each_member's_sign": {"agree": 4, "disagree": 0}, "on_each_pair's_order": {"agree": 6, "disagree": 0}}, "PBE0-D3(BJ) against ωB97M-V": {"on_each_member's_sign": {"agree": 4, "disagree": 0}, "on_each_pair's_order": {"agree": 6, "disagree": 0}, "mean_difference": -15.7, "mean_absolute_difference_as_percent_of_the_mean_size": 15.5, "mean_absolute_difference_in_changes_between_members_as_percent_of_their_mean_size": 7.1}, "r²SCAN-D4 against ωB97M-V": {"on_each_member's_sign": {"agree": 4, "disagree": 0}, "on_each_pair's_order": {"agree": 6, "disagree": 0}, "mean_difference": -47.4, "mean_absolute_difference_as_percent_of_the_mean_size": 46.8, "mean_absolute_difference_in_changes_between_members_as_percent_of_their_mean_size": 19.6}, "LC-ωPBE-D3(BJ) against ωB97M-V": {"on_each_member's_sign": {"agree": 4, "disagree": 0}, "on_each_pair's_order": {"agree": 6, "disagree": 0}, "mean_difference": 16.8, "mean_absolute_difference_as_percent_of_the_mean_size": 16.6, "mean_absolute_difference_in_changes_between_members_as_percent_of_their_mean_size": 6.7}, "CCSD(T) against ωB97M-V": {"on_each_member's_sign": {"agree": 4, "disagree": 0}, "on_each_pair's_order": {"agree": 6, "disagree": 0}, "mean_difference": 3.38, "mean_absolute_difference_as_percent_of_the_mean_size": 3.3, "mean_absolute_difference_in_changes_between_members_as_percent_of_their_mean_size": 4.4}, "ωB97M-V in C-PCM against ωB97M-V": {"on_each_member's_sign": {"agree": 4, "disagree": 0}, "on_each_pair's_order": {"agree": 6, "disagree": 0}, "mean_difference": 1.95, "mean_absolute_difference_as_percent_of_the_mean_size": 1.9, "mean_absolute_difference_in_changes_between_members_as_percent_of_their_mean_size": 5.2}}}, {"quantity": "the free energy of the whole reaction with the neutral reagent, between separate molecules with no explicit water at 25 °C, in kJ/mol", "methods_and_checks": ["Each cluster is a free molecule, whose name gives the bond that breaks after a dash, or as atoms 1 and 2 of its SMILES, and one step's rate isn't a film's etch rate. The functionals' values are def2-TZVPD single points by PySCF 2.15.1, in SMD water unless another continuum is named, on B3LYP-D4's structures, which a learned potential proposed, and with B3LYP-D4's vibrations. Any CCSD(T) is Psi4 1.11's DLPNO, with MP2's correction to the basis limit and ωB97M-V's solvation. The separate reactants are the cluster alone, and the etchant with its waters, each at 1 mol/L but for water, which is pure.", "Against eight measured equilibria, ωB97M-V's net reactions are 28 kJ/mol (109%) too favourable for the four in which HF replaces a borate's OH, and 6 (47%) off on average for the rest."], "members": [{"member": "SiH₃–H", "ωB97M-V": -412.6, "PBE0-D3(BJ)": -406.2, "r²SCAN-D4": -408.1, "LC-ωPBE-D3(BJ)": -413.0, "CCSD(T)": -425.0, "ωB97M-V in C-PCM": -410.1}, {"member": "SiH₂F–H", "ωB97M-V": -443.2, "PBE0-D3(BJ)": -437.0, "r²SCAN-D4": -440.3, "LC-ωPBE-D3(BJ)": -443.3, "CCSD(T)": -455.1, "ωB97M-V in C-PCM": -440.9}, {"member": "SiHF₂–H", "ωB97M-V": -453.9, "PBE0-D3(BJ)": -448.0, "r²SCAN-D4": -452.2, "LC-ωPBE-D3(BJ)": -454.0, "CCSD(T)": -465.8, "ωB97M-V in C-PCM": -451.7}, {"member": "SiF₃–H", "ωB97M-V": -442.5, "PBE0-D3(BJ)": -437.4, "r²SCAN-D4": -442.3, "LC-ωPBE-D3(BJ)": -442.9, "CCSD(T)": -455.8, "ωB97M-V in C-PCM": -440.4}], "agreement": {"margin": 4.0, "all methods": {"on_each_member's_sign": {"agree": 4, "disagree": 0}, "on_each_pair's_order": {"agree": 5, "disagree": 0, "too_close_to_tell": 1}}, "PBE0-D3(BJ) against ωB97M-V": {"on_each_member's_sign": {"agree": 4, "disagree": 0}, "on_each_pair's_order": {"agree": 5, "disagree": 0, "too_close_to_tell": 1}, "mean_difference": 5.9, "mean_absolute_difference_as_percent_of_the_mean_size": 1.3, "mean_absolute_difference_in_changes_between_members_as_percent_of_their_mean_size": 3.4}, "r²SCAN-D4 against ωB97M-V": {"on_each_member's_sign": {"agree": 4, "disagree": 0}, "on_each_pair's_order": {"agree": 5, "disagree": 0, "too_close_to_tell": 1}, "mean_difference": 2.32, "mean_absolute_difference_as_percent_of_the_mean_size": 0.5, "mean_absolute_difference_in_changes_between_members_as_percent_of_their_mean_size": 11.3}, "LC-ωPBE-D3(BJ) against ωB97M-V": {"on_each_member's_sign": {"agree": 4, "disagree": 0}, "on_each_pair's_order": {"agree": 5, "disagree": 0, "too_close_to_tell": 1}, "mean_difference": -0.25, "mean_absolute_difference_as_percent_of_the_mean_size": 0.1, "mean_absolute_difference_in_changes_between_members_as_percent_of_their_mean_size": 1.0}, "CCSD(T) against ωB97M-V": {"on_each_member's_sign": {"agree": 4, "disagree": 0}, "on_each_pair's_order": {"agree": 5, "disagree": 0, "too_close_to_tell": 1}, "mean_difference": -12.4, "mean_absolute_difference_as_percent_of_the_mean_size": 2.8, "mean_absolute_difference_in_changes_between_members_as_percent_of_their_mean_size": 3.8}, "ωB97M-V in C-PCM against ωB97M-V": {"on_each_member's_sign": {"agree": 4, "disagree": 0}, "on_each_pair's_order": {"agree": 5, "disagree": 0, "too_close_to_tell": 1}, "mean_difference": 2.28, "mean_absolute_difference_as_percent_of_the_mean_size": 0.5, "mean_absolute_difference_in_changes_between_members_as_percent_of_their_mean_size": 1.0}}}]}